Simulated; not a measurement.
{"formula": "BaMg2In2", "space_group": "P4/nmm", "property": "relaxed structure and formation energy", "method": {"name": "r²SCAN", "program": "dft", "known_error": "On alloys and other crystals with few anions or none in our tests, it missed measured formation enthalpies by 0.05 eV per atom and volumes by 1.5% on average. Its competing phases and elements may have used any of our builds. Put on one zero, their energies agreed within 0.13 meV per atom in nine of ten, but about one magnetic run in fifty ended in another state."}, "notes": ["A learned potential took the relaxation's first steps, and DFT finished it. No distortion of lower symmetry was looked for, except any that an order of spins or orbitals brings, so the crystal may be unstable against one.", "The hull is built from a list of measured and predicted phases of these elements, in the same method. Most of those were relaxed by a learned potential and then loosely by DFT, which in a few left the potential's cell as it was.", "The states at the Fermi level are averaged over about 0.1 eV.", "A label such as Mg1 counts that element's sites, in the structure's order.", "The formation energy is relative to bcc Ba, hcp Mg and tetragonal In."], "structure": {"origin_choice": 2, "cell": {"a": 4.905, "c": 12.411}, "sites": [["Ba", "2c", 0.25, 0.25, 0.2497], ["Mg", "2a", 0.75, 0.25, 0], ["Mg", "2c", 0.25, 0.25, 0.6344], ["In", "2b", 0.75, 0.25, 0.5], ["In", "2c", 0.25, 0.25, 0.8671]], "relaxed_in": "r²SCAN", "before_relaxation": {"source": "a calculated one from the Alexandria database", "space_group": "P4/nmm", "origin_choice": 2, "cell": {"a": 4.926, "c": 12.477}, "sites": [["Ba", "2c", 0.25, 0.25, 0.2495], ["Mg", "2a", 0.75, 0.25, 0], ["Mg", "2c", 0.25, 0.25, 0.6353], ["In", "2b", 0.75, 0.25, 0.5], ["In", "2c", 0.25, 0.25, 0.8672]]}}, "values": {"formation_energy_eV_per_atom": -0.378, "energy_above_hull_meV_per_atom": 44, "cohesive_energy_eV_per_atom": 2.43, "band_gap_eV": 0.0, "states_at_fermi_level_per_eV_per_atom": 0.53, "unenhanced_sommerfeld_coefficient_mJ_per_K2_per_mol_of_atoms": 1.24, "density_g_per_cm3": 4.62, "volume_Å3_per_atom": 29.86, "magnetic_order": "none", "dimensions_of_bonding": 3, "is_polar": false, "nearest_neighbours_Å": {"Mg–In": 2.89, "Ba–Mg": 3.75}, "neighbours": {"Ba": "8 Mg (4 at 3.75 and 4 at 3.95 Å) and 8 In (4 at 3.76 and 4 at 3.96 Å)", "Mg1": "4 In at 2.96 Å, 4 Mg at 3.47 Å and 4 Ba at 3.95 Å [distorted cuboctahedron]", "Mg2": "5 In (1 at 2.89 and 4 at 2.97 Å) and 4 Ba at 3.75 Å", "In1": "4 Mg at 2.97 Å, 4 In at 3.47 Å and 4 Ba at 3.96 Å [distorted cuboctahedron]", "In2": "5 Mg (1 at 2.89 and 4 at 2.96 Å) and 4 Ba at 3.76 Å"}, "lowest_mixture_of_other_formulas": [{"formula": "BaMg3In2", "space_group": "C2/m", "share_of_atoms": 0.8, "formation_energy_eV_per_atom": -0.335, "structure_is_from": "Alexandria"}, {"formula": "BaIn2", "space_group": "Imma", "share_of_atoms": 0.2, "formation_energy_eV_per_atom": -0.655, "structure_is_from": "the Materials Project"}], "energy_above_that_mixture_meV_per_atom": 21}, "notes_on_the_results": {"notes": ["The crystal lies 44 meV per atom above another structure of this formula, one from the Materials Project in space group I4/mmm. That structure has a formation energy of −0.421 eV per atom and 29.9 Å³ per atom, and is listed with 5 atoms in its primitive cell. On its own mesh of k-points, that structure's gap is zero in r²SCAN.", "No lower state came from starting with parallel or opposed spins."]}, "run_times": {"relaxation_and_ground_state": ["The learned potential PET-MAD, first guess at the structure, which DFT may not use (10 atoms): 14 s on 4 vCPUs (Intel Xeon).", "r²SCAN single point, 10 runs: from 9 s (10 atoms, 100 k-points, light settings) to 32 s (10 atoms, 294 k-points) on 4 vCPUs (Intel Xeon), summing to 2.8 min.", "r²SCAN single point, 2 runs (20 atoms, spin-polarised, light settings): 9 s (64 k-points) and 15 s (75 k-points) on 16 vCPUs (AMD EPYC).", "r²SCAN relaxation, 2 runs (10 atoms): 12 s (294 k-points, 5 steps) and 13 s (128 k-points, 6 steps) on 16 vCPUs.", "r²SCAN single point with band energies (10 atoms, 144 k-points, bands at 102 k-points): 9 s on 16 vCPUs (AMD EPYC).", "Together these used 28 vCPU-minutes."]}}